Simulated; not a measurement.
{"formula": "LaZnInSe3", "space_group": "Cmcm", "property": "relaxed structure and formation energy", "method": {"name": "r²SCAN+rVV10", "program": "dft"}, "notes": ["A learned potential took the relaxation's first steps, and DFT finished it. No distortion of lower symmetry was looked for, except any that an order of spins or orbitals brings, so the crystal may be unstable against one.", "The hull is built from a list of measured and predicted phases of these elements, in the same method. Most of those were relaxed by a learned potential and then loosely by DFT, which in a few left the potential's cell as it was.", "A label such as Se1 counts that element's sites, in the structure's order.", "Our list of phases has no other structure of this formula, so none was compared.", "The gap in r²SCAN+rVV10 is typically 20 to 30% too narrow, by our tests."], "structure": {"cell": {"a": 4.231, "b": 14.084, "c": 11.422}, "sites": [["La", "4a", 0, 0, 0], ["Zn", "4c", 0, 0.4627, 0.25], ["In", "4c", 0, 0.7517, 0.25], ["Se", "4c", 0, 0.0672, 0.25], ["Se", "8f", 0, 0.363, 0.0755]], "relaxed_in": "r²SCAN+rVV10", "before_relaxation": {"source": "a calculated one from the Open Quantum Materials Database", "space_group": "Cmcm", "cell": {"a": 4.242, "b": 14.556, "c": 11.48}, "sites": [["La", "4a", 0, 0, 0], ["Zn", "4c", 0, 0.4655, 0.25], ["In", "4c", 0, 0.7546, 0.25], ["Se", "4c", 0, 0.0685, 0.25], ["Se", "8f", 0, 0.3672, 0.0755]]}}, "values": {"formation_energy_eV_per_atom": -1.252, "energy_above_hull_meV_per_atom": 115, "cohesive_energy_eV_per_atom": 4.03, "band_gap_eV": 1.66, "gap_is_direct": false, "least_direct_gap_eV": 1.73, "density_g_per_cm3": 5.43, "volume_Å3_per_atom": 28.36, "magnetic_order": "none", "dimensions_of_bonding": 3, "is_polar": false, "nearest_neighbours_Å": {"Zn–Se": 2.44, "La–Se": 2.99, "In–Se": 3.3}, "neighbours": {"La": "6 Se (4 at 2.99 and 2 at 3.01 Å) [LaSe₆ octahedron, angles 86 to 94°]", "Zn": "4 Se (2 at 2.44 and 2 at 2.58 Å) [ZnSe₄ tetrahedron]", "In": "6 Se (4 at 3.30 and 2 at 3.35 Å) [InSe₆ trigonal prism]", "Se1": "2 Zn at 2.58 Å (110° apart), 2 La at 3.01 Å and 2 In at 3.35 Å", "Se2": "1 Zn at 2.44 Å, 2 La at 2.99 Å and 2 In at 3.30 Å"}, "shortest_distances_of_other_pairs_Å": {"La–Zn": 3.59, "Zn–In": 3.65}, "lowest_mixture_of_other_formulas": [{"formula": "La2Se3", "space_group": "Pnma", "share_of_atoms": 0.417, "formation_energy_eV_per_atom": -2.356, "structure_is_by_analogy": true}, {"formula": "ZnSe", "space_group": "F-43m", "share_of_atoms": 0.333, "formation_energy_eV_per_atom": -0.828, "structure_is_from": "the Materials Project"}, {"formula": "InSe", "space_group": "R3m", "share_of_atoms": 0.167, "formation_energy_eV_per_atom": -0.654, "structure_is_from": "the Materials Project"}, {"formula": "In", "share_of_atoms": 0.083}], "energy_above_that_mixture_meV_per_atom": 115}, "notes_on_the_results": {"notes": ["Through its 6 Se, La shares edges with 2 La, 4 Zn and 2 In, and corners with 2 La (La–Se–La 143°) and 8 In. Through its 4 Se, Zn shares edges with 4 La and 3 In, and corners with 2 Zn (Zn–Se–Zn 110°) and 2 In. Through its 6 Se, In shares faces with 2 In, edges with 2 La and 3 Zn, and corners with 8 La and 2 Zn.", "The formation energy is relative to double hcp La, hcp Zn, fcc In and trigonal Se.", "No moments survive from a start with parallel spins.", "The band gap is indirect, from Γ to a point near k = (0, 0.51, 0). At their nearest, the two edges' k-points lie 0.23 Å⁻¹ apart. The least direct gap lies at a point near k = (0, 0.59, 0). Here k is in the reciprocal axes of the conventional cell."], "on_the_method": {"known_error": "On compounds with a large volume per atom in our tests, it missed measured formation enthalpies by 0.06 eV per atom and volumes by 1.7% on average. Its competing phases and elements may have used any of our builds. Put on one zero, their energies agreed within 0.13 meV per atom in nine of ten, but about one magnetic run in fifty ended in another state."}}, "run_times": {"relaxation_and_ground_state": ["The learned potential PET-MAD, first guess at the structure, which DFT may not use (12 atoms): 13 s on 4 vCPUs (AMD EPYC).", "r²SCAN+rVV10 single point (12 atoms, 24 k-points, spin-polarised): 18 s on 4 vCPUs (AMD EPYC).", "r²SCAN+rVV10 relaxation (12 atoms, 24 k-points, 7 steps): 30 s on 4 vCPUs (AMD EPYC).", "r²SCAN+rVV10 relaxation (12 atoms, 108 k-points, 3 steps): 11 s on 16 vCPUs (AMD EPYC).", "r²SCAN+rVV10 single point with band energies (12 atoms, 24 k-points, bands at 57 k-points): 11 s on 16 vCPUs (AMD EPYC).", "r²SCAN+rVV10 single point with band energies, 2 runs (12 atoms, 24 k-points): 16 s (bands at 21 k-points) and 17 s (bands at 16 k-points) on 4 vCPUs (AMD EPYC).", "Together these used 12 vCPU-minutes."]}}